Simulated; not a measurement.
{"formula": "K2TlAcO4", "space_group": "P2/m", "property": "relaxed structure and formation energy", "method": {"name": "r²SCAN", "program": "our DFT code", "known_error": "On oxides and halides in our tests, it missed measured formation enthalpies by 0.07 eV per atom and volumes by 1% on average."}, "notes": ["A learned potential took the relaxation's first steps, and DFT finished it. No distortion of lower symmetry was looked for, except any that an order of spins or orbitals brings, so the crystal may be unstable against one.", "The values with spin–orbit coupling rest on a further run, with no atom moved. All the others leave it out. In our tests on six compounds, our DFT code and VASP differed by 0.01 eV per atom on average in the coupling's effect on the formation energy.", "The hull is built from a list of measured and predicted phases of these elements, in the same method. Most of those were relaxed by a learned potential and then loosely by DFT, which in a few left the potential's cell as it was.", "Without spin–orbit coupling, which lowers free atoms of Tl, Pb, Bi and Po, the cohesive energy is too high.", "A label such as K1 counts that element's sites, in the structure's order.", "The formation energy is relative to bcc K, hcp Tl, fcc Ac and O₂ molecules.", "Our list of phases has no other structure of this formula, so none was compared.", "Actinium has no stable isotope, so this crystal is radioactive.", "With spin–orbit coupling a gap in r²SCAN is usually too narrow, so it needn't be nearer the real one than the gap without."], "values": {"formation_energy_eV_per_atom": -1.916, "energy_above_hull_meV_per_atom": 62, "cohesive_energy_eV_per_atom": 4.25, "band_gap_eV": 1.04, "gap_is_direct": false, "least_direct_gap_eV": 1.42, "density_g_per_cm3": 6.65, "volume_Å3_per_atom": 17.91, "magnetic_order": "none", "formation_energy_with_spin_orbit_eV_per_atom": -1.904, "band_gap_with_spin_orbit_eV": 0.87, "least_direct_gap_with_spin_orbit_eV": 1.33, "dimensions_of_bonding": 3, "is_polar": false, "nearest_neighbours_Å": {"Tl–O": 2.36, "Ac–O": 2.5, "K–O": 2.72}, "neighbours": {"K1": "6 O (2 at 2.72 and 4 at 2.78 Å) [KO₆ octahedron, angles 77 to 103°]", "K2": "6 O (4 at 2.85 and 2 at 2.86 Å) [KO₆ octahedron, angles 81 to 99°]", "Tl": "6 O (2 at 2.36 and 4 at 2.42 Å) [TlO₆ octahedron, angles 80 to 100°]", "Ac": "6 O (4 at 2.50 and 2 at 2.52 Å) [AcO₆ octahedron, angles 83 to 97°]", "O1": "2 Tl at 2.42 Å, 1 Ac at 2.52 Å and 3 K (1 at 2.72 and 2 at 2.85 Å)", "O2": "1 Tl at 2.36 Å, 2 Ac at 2.50 Å and 3 K (2 at 2.78 and 1 at 2.86 Å)"}, "shortest_distances_of_other_pairs_Å": {"K–K": 3.6, "Tl–Ac": 3.6, "Tl–Tl": 3.7, "Ac–Ac": 3.7, "K–Tl": 3.73, "K–Ac": 3.73}, "lowest_mixture_of_other_formulas": [{"formula": "KAcO2", "space_group": "R-3m", "share_of_atoms": 0.5, "formation_energy_eV_per_atom": -2.775, "structure_is_by_analogy": true}, {"formula": "KTlO2", "space_group": "R-3m", "share_of_atoms": 0.5, "formation_energy_eV_per_atom": -1.182, "structure_is_from": "the Materials Project"}], "energy_above_that_mixture_meV_per_atom": 62}, "structure": {"cell": {"a": 6.168, "b": 3.701, "c": 6.633, "beta": 108.88}, "sites": [["K", "1a", 0, 0, 0], ["K", "1e", 0.5, 0.5, 0], ["Tl", "1f", 0, 0.5, 0.5], ["Ac", "1g", 0.5, 0, 0.5], ["O", "2m", 0.2181, 0, 0.7024], ["O", "2n", 0.2516, 0.5, 0.2974]], "relaxed_in": "r²SCAN", "before_relaxation": {"source": "a calculated one from the Alexandria database", "space_group": "P2/m", "cell": {"a": 6.251, "b": 3.725, "c": 6.733, "beta": 108.99}, "sites": [["K", "1a", 0, 0, 0], ["K", "1e", 0.5, 0.5, 0], ["Tl", "1f", 0, 0.5, 0.5], ["Ac", "1g", 0.5, 0, 0.5], ["O", "2m", 0.2186, 0, 0.7014], ["O", "2n", 0.2592, 0.5, 0.2968]]}}, "notes_on_the_results": {"notes": ["Through its 6 O, Tl shares edges with 2 Tl and 4 Ac. Through its 6 O, Ac shares edges with 4 Tl and 2 Ac. That count leaves out K.", "No moments survive from a start with parallel spins.", "The band gap is indirect, from the zone-boundary point k = (0.5, 0.5, −0.5) to Γ. The least direct gap lies at Γ. Here k is in the reciprocal axes of the conventional cell.", "At its size, the gap in r²SCAN is typically 20 to 40% too narrow, by our tests, and can be under half the real one."]}, "run_times": {"relaxation_and_ground_state": ["The learned potential PET-MAD, first guess at the structure, which DFT may not use (8 atoms): 11 s on 4 vCPUs (AMD EPYC).", "Our DFT code, r²SCAN single point, 3 runs (8 atoms): from 9 s (48 k-points) to 26 s (270 k-points) on 4 vCPUs (Intel Xeon), summing to 59 s.", "Our DFT code, r²SCAN relaxation (8 atoms, 140 k-points, 8 steps): 40 s on 16 vCPUs (Intel Xeon).", "Our DFT code, r²SCAN single point with band energies, 2 runs (8 atoms, 60 k-points): 11 s (bands at 20 k-points) and 25 s (bands at 147 k-points) on 4 vCPUs (Intel Xeon).", "Our DFT code, r²SCAN+SOC single point with band energies (8 atoms, 48 k-points, bands at 13 k-points): 58 s on 4 vCPUs (Intel Xeon).", "Our DFT code, r²SCAN+SOC single point with band energies (8 atoms, 48 k-points, with a search for the band edges over many further k-points): 68 s on 16 vCPUs (Intel Xeon).", "Together these used 40 vCPU-minutes."]}}